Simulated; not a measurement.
{"material": "amorphous Hf₅₇Al₄₃ oxynitride with 23% N", "family": "amorphous high-κ oxides", "design": {"base": "Hf", "second": "Al", "second_percent": 43, "third": null, "third_percent": 0, "fourth": null, "fourth_percent": 0, "nitrogen": 23}, "nominal_atomic_percent": {"Al": 16.53, "Hf": 21.92, "N": 14.16, "O": 47.39}, "method": "The learned potential PET-MAD-S 1.6 cooled 6 melts of about 99 atoms (starting temperature 4200 to 4500 K) at 92 to 280 K/ps, with its pressure corrected to DFT's, to 45% of their starting temperature, and then to 300 K in a few ps. r²SCAN+rVV10 then relaxed each glass's atoms and volume at 0 K. Springs kept the hot anions from pairing. So fast a quench leaves more disorder than a real glass has, and the composition may really crystallise or unmix. VASP then calculated the cells in r²SCAN+rVV10 at one k-point, without spin. A cell counts as relaxed if no force is over 0.15 eV/Å. A learned potential proposes how the ions follow a strain or a field, and directions in which it slides are pinned. That can leave one cell's modulus a fifth too high. The moduli are Voigt's averages, an upper bound. Neighbours are counted within 1.32 times the cation's usual distance to its three nearest anions, and their means are over the cations. The mean bond length averages each kind of bond's median. The formation energy is from the elements' crystals and molecules, whose runs had their own cutoff and k-meshes, with no correction. The electrons' responses are plain r²SCAN's. The spectrum is of independent electrons on a finer mesh, with the empty bands raised by HSE06's shift. Tauc's line is fitted where α is 30,000 to 200,000 per cm, and no gap is given where it ends well below the cells' lowest transitions. The index is at 633 nm, from ε∞ in a finite field, with that spectrum's dispersion.", "check_against_measurements": {"summary": "Against measurements on dense films and bulk glasses of oxides and oxynitrides, this method's mean error, and its root-mean-square error in a change, were: density 1% low and 5% (45 cases); Young's modulus 18% low and 21% (29 cases); index 1% high and 3% (34 cases); dielectric constant κ 3% low and 37% (76 cases); Tauc gap 13% low and 23% (31 cases, and 1 with no value). Over amorphous materials of all sorts, they were 1% high and 2% for 50 bond lengths, and 1% high and 13% for 53 coordination numbers. No formation energy or thermal conductivity was compared.", "properties": {"density": {"bar": "met", "least_change_taken_as_resolved": "12%"}, "Young's modulus": {"bar": "missed, with an error in a change of 21% (23% among films), against a bar of 11% and 64% for predicting no change", "least_change_taken_as_resolved": "26%"}, "refractive index": {"bar": "missed, with an error in a change of 4.1% among films, against a bar of 3.5% and 19% for predicting no change", "least_change_taken_as_resolved": "7%"}, "dielectric constant κ": {"bar": "missed, with an error in a change of 37% (45% among films), against a bar of 15% and 90% for predicting no change", "least_change_taken_as_resolved": "57%"}, "Tauc gap": {"bar": "missed, with an error in a change of 23%, against a bar of 9% and 39% for predicting no change", "least_change_taken_as_resolved": "26%"}, "mean bond length": {"bar": "missed, with an error in a change of 2.7% among films, against a bar of 2% and 22% for predicting no change", "least_change_taken_as_resolved": "4%"}, "mean coordination number": {"bar": "missed, with an error in a change of 13% (15% among films), against a bar of 10% and 69% for predicting no change", "least_change_taken_as_resolved": "17%"}}}, "density_g_per_cm3": {"mean": 7.313, "standard_error": 0.086, "cells": 6}, "youngs_modulus_gpa": {"mean": 157.078, "standard_error": 3.784, "cells": 6}, "refractive_index": {"mean": 2.085, "standard_error": 0.012, "cells": 4}, "static_dielectric_constant": {"mean": 16.524, "standard_error": 0.841, "cells": 4}, "tauc_gap_ev": {"mean": 4.021, "standard_error": 0.05, "cells": 4}, "mean_coordination": {"mean": 5.342, "standard_error": 0.051, "cells": 6}, "mean_bond_length_angstrom": {"mean": 2.016, "standard_error": 0.003, "cells": 6}, "formation_energy_ev_per_atom": {"mean": -3.01, "standard_error": 0.014, "cells": 6}, "reuss_lower_bound_on_youngs_modulus_gpa": 140.239, "neighbours": {"Al": {"N": {"number": 1.143, "median_distance_angstrom": 1.876}, "O": {"number": 3.255, "median_distance_angstrom": 1.81}}, "Hf": {"N": {"number": 1.592, "median_distance_angstrom": 2.134}, "O": {"number": 4.462, "median_distance_angstrom": 2.114}}, "N": {"Al": {"number": 1.333, "median_distance_angstrom": 1.876}, "Hf": {"number": 2.464, "median_distance_angstrom": 2.134}}, "O": {"Al": {"number": 1.135, "median_distance_angstrom": 1.81}, "Hf": {"number": 2.064, "median_distance_angstrom": 2.114}}}, "spectrum": {"note": "Near and below the gap it includes the defect states that so fast a quench leaves.", "photon_energy_ev": [3.0, 3.5, 4.0, 4.5, 5.0, 5.5, 6.0, 6.5, 7.0], "epsilon_2": [0.0, 0.0, 0.032, 0.189, 0.828, 1.507, 2.41, 3.163, 3.707]}, "notes_on_the_results": {"remarks": ["1 of the 6 melts showed Bragg peaks at first, and ended amorphous only when cooled again, faster.", "HSE06's highest filled and lowest empty levels at Γ, which may be a defect's, lie 3.92, 4.17, 3.64, 4.18 eV apart in the cells. It puts the six levels on each side of the gap 0.90 eV further apart, on average, than r²SCAN does.", "Tauc's line is fitted to the cells' mean r²SCAN spectrum of independent electrons, raised by that much, where α is 30,000 to 200,000 cm⁻¹. α first reaches 10,000 cm⁻¹ at 4.40 eV and 100,000 cm⁻¹ at 5.15 eV.", "The cells' own indices are 2.099, 2.106, 2.054, 2.079, and those cells' mean density is 7.336 g/cm³."]}, "run_times": ["melt and quench on the learned potential PET-MAD-S 1.6 (with VASP's single points, to correct its pressure), 6 runs (96 to 104 atoms): 4,030 to 7,726 s each on 4 vCPUs (AMD EPYC, Intel Xeon).", "r²SCAN+rVV10 relaxation in VASP, 6 runs (96 to 104 atoms): 230 to 522 s each on 16 vCPUs (AMD EPYC, Intel Xeon).", "r²SCAN response to a field in VASP, 4 runs (96 to 104 atoms): 817 to 2,338 s each on 16 vCPUs (AMD EPYC, Intel Xeon).", "r²SCAN+rVV10 force constants in VASP, 4 runs (96 to 104 atoms): 442 to 661 s each on 16 vCPUs (AMD EPYC, Intel Xeon).", "r²SCAN+rVV10 elastic constants in VASP, 6 runs (96 to 104 atoms): 572 to 2,101 s each on 16 vCPUs (AMD EPYC, Intel Xeon).", "HSE06 levels in VASP, 4 runs (96 to 104 atoms): 149 to 360 s each on 16 vCPUs (AMD EPYC).", "r²SCAN optical spectrum in VASP, 4 runs (96 to 104 atoms): 556 to 817 s each on 16 vCPUs (AMD EPYC, Intel Xeon)."]}